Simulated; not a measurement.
{"formula": "ZnIn2S4", "space_group": "Fd-3m", "property": "band gap", "method": {"name": "HSE06, without phonons or spin–orbit coupling, but for the values that name the coupling", "program": "dft", "known_error": "In our tests on 150 semiconductors to which it gave 1 to 4 eV, HSE06 missed the measured gap by 0.3 eV on average, and was up to about 1 eV too narrow in ionic ones."}, "notes": ["HSE06's band edges were sought on its k-mesh, at points where the ground state's bands lie at or near their edges, and where its own levels pointed to a narrower gap. So a place that symmetry doesn't fix is usually taken from those bands, and is only rough.", "Coordinates of k are in the reciprocal axes of the conventional cell."], "structure": {"origin_choice": 2, "cell": {"a": 10.641}, "sites": [["Zn", "8a", 0.125, 0.125, 0.125], ["In", "16d", 0.5, 0.5, 0.5], ["S", "32e", 0.2541, 0.2541, 0.2541]], "relaxed_in": "r²SCAN", "starting_structure": "a calculated one from the Materials Project"}, "values": {"band_gap_eV": 2.36, "gap_type": "indirect", "valence_top_at": "near k = (0.58, 0.58, 0)", "conduction_bottom_at": "Γ", "least_direct_gap_eV": 2.48, "least_direct_gap_at": "Γ", "band_gap_with_spin_orbit_eV": 2.36}, "measured": ["Measured: band gap 2.4 eV (spinel, 80 K, photoluminescence and resonant Raman).", "Measured on ZnIn2S4 (hexagonal, P63mc): band gap 2.4 eV (powder, UV-vis diffuse reflectance)."], "ground_state": {"method": "r²SCAN", "program": "dft", "energy_above_hull_meV_per_atom": 0, "band_gap_eV": 1.87, "magnetic_order": "none"}, "notes_on_the_results": {"notes": ["Spin–orbit coupling doesn't change the gap in r²SCAN on this structure, and so is taken not to change HSE06's."]}, "run_times": {"this_property": ["HSE06 single point with band energies (14 atoms, 3×3×3 k-mesh, bands at 1 k-point): 17 s on 16 vCPUs (AMD EPYC).", "r²SCAN+SOC single point with band energies (14 atoms, 3×3×3 k-mesh, with a search for the band edges): 1.7 min on 16 vCPUs (Intel Xeon).", "Together these used 31 vCPU-minutes.", "Of these, the runs added for a study of the band edges with spin–orbit coupling used 27 vCPU-minutes."]}}